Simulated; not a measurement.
{"conductor": "OsAl (CsCl type)", "grain_boundary": "asymmetric 35.4° boundary (1 -4 1)/(-11 -4 5) (Σ27)", "series": ["Asymmetric high-angle grain boundaries in OsAl (CsCl type)", "The asymmetric 35.4° boundary (1 -4 1)/(-11 -4 5) (Σ27) in cubic conductors"], "method_of_the_energies": "Plane-wave PAW DFT in our DFT code, at 0 K, without vibrations or spin–orbit coupling. The periodic cell has 256 atoms, and two boundaries about 16 Å apart, which an inversion makes alike. r²SCAN relaxed its atoms (to 0.015 eV/Å, on a coarser mesh, and without the program's test for saddles) and its third vector. The energies are single points on a mesh of 18 k-points in the whole zone, in a single layer along the normal, with a Gaussian smearing of 0.15 eV extrapolated to none, and with the search for lower electronic states on. Those in PBEsol and RPBE are on r²SCAN's structures, scaled evenly to each method's own bulk volume. The plane waves fade out smoothly around 540 eV in r²SCAN, 450 eV in PBEsol and 450 eV in RPBE. The boundary's energy is the excess over the perfect crystal, on the same k-points in the plane, so that much of their error cancels.", "method_of_the_resistance": "Landauer transmission at zero bias between two semi-infinite perfect crystals, from plane-wave PAW DFT in our DFT code, in r²SCAN, PBEsol, LAK (the meta-GGA of Lebeda, Aschebrock and Kümmel) and PBEsol+SOC (with spin–orbit coupling), all on one structure. The junction's potential comes from a slab of 386 atoms, with about 15 Å or more of each crystal, k-points that span 38 Å or more, a Gaussian smearing of 0.1 eV and no search for lower electronic states. Each crystal's potential comes from a bulk run of its own. The plane waves fade out smoothly around 540 eV in r²SCAN, 330 eV in PBEsol, 570 eV in LAK and 330 eV in PBEsol+SOC. The conductance per area, G, is averaged over the electrons' energies at 300 K, with the atoms at rest, and is summed over 42 inequivalent k-points in r²SCAN, on a fixed mesh of 10×8. With G₁ and G₂ the perfect crystals' ballistic conductances, the specific resistance is 1/G − (1/G₁ + 1/G₂)/2, a formula that takes the arriving electrons' directions to be randomised. 1 fΩ m² is 10⁻¹⁵ Ω m². The junction is one boundary of the periodic cell, cut midway to the next on each side, and not relaxed again. The program's second, refined self-consistent run was left out.", "structure_found_by": "Learned potentials only proposed the structures. 4 independent searches, and one more from their best, made 11,436 trials on the learned NEP89 and PET-MAD-XS, many with annealing, that varied the grains' slide and the boundary's number of atoms, and exchanged unlike atoms, at the crystal's own composition. The learned PET-MAD ranked the best, and another learned potential annealed the lowest again. r²SCAN relaxed 20 candidates, and this is the lowest that ended soundly, as the relaxation's mesh ranked them. No larger repeat was tried, and the search kept the boundary to a layer about 10 Å thick.", "tests": "These tests began from our usual meshes, which have a single layer of k-points along the normal. We tested one randomly drawn high-angle boundary in each of nine conductors, in r²SCAN. Grains about 1.7 times as thick changed the energy by at most 3%. Outside MoSi2, they changed the resistance by 4% in Cu and by under 2% in the rest. In six, 18 Å of each crystal in place of 11, and a finer sum over k-points, each changed the resistance by under 1%. MoSi2's changed by 7% with a longer slab and by 2% with a finer sum. Searches twice as long, from other seeds, changed the energy by at most 1.9% for eight boundaries in elemental metals and eight in compounds, but two of their resistances by 5 and 9%. For one boundary each in CoAl, RhAl, IrAl, NiSi and NiSi2, 22 Å of each crystal in place of 15 changed the resistance by at most 0.4%, though a crystal's potential had strayed by up to 0.5 eV. On 15 ordered grain boundaries in 11 conductors, 25 Å of each crystal in the slab changed the resistance by at most 0.5%. As a second code, SIESTA with TBtrans repeated 21 of our smaller general boundaries and faults in PBEsol, on the same structures and by the same formula. Of those, 9 had guests, and all were drawn at random. Our DFT code's whole resistance differed from SIESTA's by a median 0.9%, and by at most 19%.", "lab_check": "We found no usable measurement of the resistance of a boundary or fault in such a compound. On elemental metals' clean boundaries this method missed its lab check, as in earlier studies, since real polycrystals resisted up to several times as much. These energies haven't been compared with measurements.", "geometry": {"chosen": "At random, from the boundaries with unlike planes on the two sides that fit a small periodic cell, are turned by over 15° and lie over 10° from a symmetric one, leaving out those near Σ3 to Σ11. It stands for a general boundary, but isn't a draw from a real film's.", "lower grain": {"plane": "(1 -4 1)", "along_x": "[-1 -1 -3]"}, "upper grain": {"plane": "(-11 -4 5)", "along_x": "[-1 -1 -3]"}, "disorientation_deg": 35.4, "that_smallest_equivalent_rotation's_axis_from_the_boundary's_normal_deg": 18, "sigma": 27, "largest_strain_of_either_grain_in_the_plane_percent": 0.0, "r²SCAN_lattice_constants_A": [2.998, 2.998, 2.998]}, "energy_J_m2": {"r²SCAN": 1.72, "PBEsol": 1.71, "RPBE": 1.51}, "resistance": {"r²SCAN": {"specific_resistance_fOhm_m2": 1.84, "conductance_per_fOhm_m2": 0.3851, "perfect_crystal's_ballistic_conductance_per_fOhm_m2": {"lower grain": 1.31, "upper grain": 1.35}, "percent_of_channels_reflected": {"lower grain": 70.6, "upper grain": 71.4}, "percent_that_must_reflect_for_want_of_a_channel_at_the_same_wavevector_of_this_cell": {"lower grain": 2.0, "upper grain": 5.0}, "change_in_the_resistance_on_every_other_k_point_percent": 0.1}, "PBEsol": {"specific_resistance_fOhm_m2": 1.72, "conductance_per_fOhm_m2": 0.4051, "perfect_crystal's_ballistic_conductance_per_fOhm_m2": {"lower grain": 1.32, "upper grain": 1.36}, "percent_of_channels_reflected": {"lower grain": 69.3, "upper grain": 70.3}, "percent_that_must_reflect_for_want_of_a_channel_at_the_same_wavevector_of_this_cell": {"lower grain": 3.0, "upper grain": 6.0}, "change_in_the_resistance_on_every_other_k_point_percent": 0.1}, "LAK": {"specific_resistance_fOhm_m2": 1.97, "conductance_per_fOhm_m2": 0.3664, "perfect_crystal's_ballistic_conductance_per_fOhm_m2": {"lower grain": 1.29, "upper grain": 1.32}, "percent_of_channels_reflected": {"lower grain": 71.7, "upper grain": 72.3}, "percent_that_must_reflect_for_want_of_a_channel_at_the_same_wavevector_of_this_cell": {"lower grain": 3.0, "upper grain": 5.0}, "change_in_the_resistance_on_every_other_k_point_percent": -0.2}, "PBEsol+SOC": {"specific_resistance_fOhm_m2": 1.75, "conductance_per_fOhm_m2": 0.3893, "perfect_crystal's_ballistic_conductance_per_fOhm_m2": {"lower grain": 1.22, "upper grain": 1.23}, "percent_of_channels_reflected": {"lower grain": 68.2, "upper grain": 68.4}, "percent_that_must_reflect_for_want_of_a_channel_at_the_same_wavevector_of_this_cell": {"lower grain": 3.0, "upper grain": 4.0}, "change_in_the_resistance_on_every_other_k_point_percent": 1.2}}, "its_range_across_methods_as_percent_of_their_mean": 13.3, "resistivity_that_one_such_boundary_across_a_line_every_10_nm_would_add_uOhm_cm": {"r²SCAN": 18.4, "PBEsol": 17.2, "LAK": 19.7, "PBEsol+SOC": 17.5}, "resistance_over_that_of_a_wall_that_scatters_every_electron_at_random": {"r²SCAN": 2.4, "PBEsol": 2.3, "LAK": 2.6, "PBEsol+SOC": 2.2}, "copper_by_the_same_methods": {"of": "the same boundary", "specific_resistance_fOhm_m2": {"r²SCAN": 0.167, "PBEsol": 0.168, "LAK": 0.171}, "this_one's_over_that": {"r²SCAN": 11, "PBEsol": 10, "LAK": 12}}, "another_form_of_this_boundary": {"about": "In r²SCAN, the highest form on which one of the searches ended, as the relaxation's mesh ranked them.", "energy_J_m2": 1.73, "specific_resistance_fOhm_m2": 1.79}, "the_boundary": {"about": "In r²SCAN, against the perfect crystal with as many atoms. An atom is disturbed if its dozen or so nearest neighbours lie, as a root mean square, over 0.26 Å from their places on either side, where one of the wrong element counts as missing.", "repeat's_area_A2": 114.4, "excess_volume_A3_per_A2": 0.47, "disturbed_atoms_per_nm2": 44.6, "thickness_of_their_layer_A": 7.2, "change_in_pairs_within_2.8_A_per_nm2": {"Al–Al": 11.4, "Al–Os": -45.5, "Os–Os": 16.6}, "shortest_distances_A": {"Al–Al": {"here": 2.52, "in_the_bulk": 3.0}, "Al–Os": {"here": 2.39, "in_the_bulk": 2.6}, "Os–Os": {"here": 2.42, "in_the_bulk": 3.0}}, "roomiest_hole's_distance_to_its_atoms_A": {"here": 2.33, "in_the_bulk": 1.68}}, "structure": {"repeat_in_the_plane_A": [[9.9418, 0.0, 0.0], [-4.519, 11.5035, 0.0]], "lower_crystal": {"fills_the_heights_below_A": -0.353, "vectors_A": [[1.8076, 3.8345, 0.0], [-8.1342, 3.8345, 0.0], [-2.7114, -1.0651, 0.7065]], "atoms_A": [["Al", -2.259, 5.752, 0.0], ["Os", -4.519, 6.817, -0.707]]}, "atoms_between_A": [["Al", 5.875, 1.892, -0.024], ["Os", 0.905, 1.907, -0.016], ["Al", -2.26, 5.752, 0.0], ["Os", 2.711, 5.752, 0.0], ["Os", 4.518, 9.597, 0.016], ["Al", -0.452, 9.611, 0.024], ["Os", 0.022, 4.672, 0.661], ["Os", 8.128, 0.853, 0.693], ["Al", 3.159, 0.849, 0.696], ["Al", 4.981, 4.672, 0.696], ["Os", 1.794, 8.534, 0.725], ["Al", -3.18, 8.534, 0.745], ["Os", 7.247, 3.601, 1.366], ["Al", 2.277, 3.601, 1.392], ["Os", -0.911, 7.481, 1.412], ["Al", -4.084, 11.296, 1.42], ["Os", 0.891, 11.305, 1.429], ["Al", 4.058, 7.484, 1.44], ["Al", -0.452, 2.536, 2.096], ["Os", 4.517, 2.52, 2.098], ["Al", 1.358, 6.384, 2.107], ["Al", 3.159, 10.233, 2.13], ["Os", 6.336, 6.39, 2.147], ["Os", -1.833, 10.253, 2.149], ["Al", -1.294, 5.305, 2.716], ["Os", 3.659, 5.3, 2.809], ["Al", 6.784, 1.529, 2.832], ["Os", 1.787, 1.475, 2.844], ["Al", 0.417, 9.175, 2.852], ["Os", 5.432, 9.195, 2.878], ["Al", 5.897, 4.172, 3.448], ["Os", 0.916, 4.203, 3.495], ["Os", 2.694, 8.122, 3.54], ["Os", 9.013, 0.439, 3.548], ["Al", -2.285, 8.14, 3.551], ["Al", 4.008, 0.452, 3.592], ["Al", 3.139, 3.131, 4.21], ["Os", 8.162, 3.226, 4.214], ["Os", -0.021, 7.013, 4.214], ["Al", 4.922, 7.106, 4.227], ["Os", 1.741, 10.948, 4.228], ["Al", -3.221, 10.942, 4.347], ["Al", 2.277, 5.908, 4.769], ["Os", 7.252, 5.914, 4.79], ["Al", 3.994, 9.861, 4.92], ["Al", 0.431, 2.11, 5.001], ["Os", -1.004, 9.831, 5.029], ["Os", 5.419, 2.131, 5.048], ["Al", 1.256, 8.866, 5.535], ["Os", 4.523, 4.86, 5.561], ["Al", -0.377, 4.846, 5.577], ["Al", 7.714, 1.152, 5.597], ["Os", 2.707, 1.134, 5.782], ["Os", 6.16, 8.827, 5.883], ["Al", -1.445, 7.683, 6.216], ["Al", 6.865, 3.781, 6.294], ["Al", 0.317, 11.475, 6.434], ["Os", 3.407, 7.808, 6.464], ["Os", 1.879, 3.884, 6.49], ["Os", 9.744, -0.01, 6.552], ["Os", 1.082, 6.661, 6.789], ["Os", 5.863, 6.511, 6.802], ["Al", -2.236, 10.514, 7.186], ["Al", 4.307, 2.787, 7.243], ["Os", -0.79, 2.871, 7.25], ["Os", -1.738, 5.568, 7.622], ["Os", 3.352, 5.572, 7.743], ["Al", 1.309, 1.486, 7.783], ["Al", 3.255, 10.093, 7.793], ["Os", 6.6, 0.982, 7.875], ["Os", 4.832, 8.026, 8.619], ["Al", -0.279, 7.5, 8.667], ["Os", 0.852, 5.113, 8.74], ["Os", 3.71, 0.806, 8.802], ["Os", 5.793, 10.22, 8.95], ["Al", 5.956, 5.511, 8.984], ["Al", 7.322, 3.213, 8.989], ["Al", 8.894, 0.925, 9.07], ["Al", 2.492, 3.262, 9.122], ["Os", 2.198, 7.826, 9.207], ["Al", 0.69, 10.232, 9.316], ["Al", -2.823, 8.013, 9.741], ["Os", 4.806, 3.58, 9.955], ["Os", -1.571, 5.756, 10.084], ["Al", 3.41, 5.773, 10.17], ["Al", -0.24, 3.506, 10.264], ["Os", 1.147, 1.392, 10.322], ["Al", 5.984, 1.305, 10.341], ["Os", 2.954, 10.691, 10.348], ["Al", -2.036, 10.684, 10.471], ["Os", -0.635, 8.505, 10.835], ["Al", 4.231, 8.525, 10.978], ["Al", 0.747, 6.32, 11.098], ["Os", 5.677, 6.396, 11.191], ["Os", 1.998, 4.079, 11.394], ["Al", 3.411, 1.853, 11.441], ["Os", 8.298, 1.877, 11.461], ["Al", 6.956, 4.134, 11.468], ["Al", 5.178, 11.183, 11.642], ["Os", 0.193, 11.14, 11.68], ["Al", 1.644, 9.009, 11.901], ["Os", -3.373, 9.046, 12.006], ["Os", 2.929, 6.804, 12.342], ["Al", -2.024, 6.862, 12.381], ["Al", 4.305, 4.568, 12.48], ["Os", -0.687, 4.627, 12.538], ["Os", 5.62, 2.369, 12.658], ["Al", 0.614, 2.366, 12.706], ["Al", 6.962, 0.172, 12.845], ["Os", 2.011, 0.19, 12.894], ["Os", 3.827, 9.552, 13.183], ["Al", -1.143, 9.516, 13.195], ["Os", 0.262, 7.333, 13.446], ["Al", 5.197, 7.376, 13.503], ["Al", 1.567, 5.09, 13.716], ["Os", 6.522, 5.133, 13.735], ["Os", 2.911, 2.863, 13.859], ["Al", 7.87, 2.888, 13.862], ["Al", 4.27, 0.665, 14.05], ["Os", 9.23, 0.671, 14.088], ["Os", 1.125, 10.001, 14.331], ["Al", -3.852, 10.022, 14.37], ["Al", 2.499, 7.845, 14.655], ["Os", -2.482, 7.841, 14.675], ["Os", 3.839, 5.612, 14.853], ["Al", -1.135, 5.63, 14.871], ["Al", 5.171, 3.362, 15.018], ["Os", 0.184, 3.382, 15.053], ["Os", 6.526, 1.162, 15.247], ["Al", 1.536, 1.174, 15.272], ["Al", 3.374, 10.501, 15.542], ["Os", -1.597, 10.501, 15.542]], "upper_crystal": {"fills_the_heights_above_A": 15.66, "vectors_A": [[-9.9418, 0.0, 0.0], [4.519, -11.5035, 0.0], [-3.6152, -2.2013, 0.2355]], "atoms_A": [["Al", -2.049, -1.003, 15.542], ["Os", -4.308, -1.5, 14.365]]}}, "run_times": ["r²SCAN relaxation of the bulk, in our DFT code (2 atoms): 8 s on one H100.", "search for the boundary's low forms, on the learned potentials NEP89, PET-MAD-XS and PET-MAD, 5 runs: 6,240 to 6,317 s each on 32 vCPUs (AMD EPYC, Intel Xeon).", "anneals by molecular dynamics, and relaxations with a learned potential, and not DFT, 3 runs (256 to 272 atoms): 540 to 704 s each on one shared H100.", "r²SCAN relaxation of a form of the boundary, in our DFT code, 20 runs (256 to 278 atoms): 15 to 26 s each on one H100.", "r²SCAN single points of the grains' perfect crystals, in our DFT code, 2 runs (2 atoms): 7 to 23 s each on one H100.", "r²SCAN single point of the bicrystal, in our DFT code, 2 runs (256 atoms): 124 to 130 s each on one H100.", "PBEsol relaxation of the bulk, in our DFT code (2 atoms): 8 s on 16 vCPUs (Intel Xeon).", "PBEsol single point of the bicrystal, in our DFT code (256 atoms): 57 s on one H100.", "PBEsol single points of the grains' perfect crystals, in our DFT code (2 atoms): 11 s on one H100.", "RPBE relaxation of the bulk, in our DFT code (2 atoms): 9 s on 16 vCPUs (Intel Xeon).", "RPBE single point of the bicrystal, in our DFT code (256 atoms): 53 s on one H100.", "RPBE single points of the grains' perfect crystals, in our DFT code (2 atoms): 17 s on one H100.", "r²SCAN transmission in our DFT code, 2 runs (386 atoms): 236 to 238 s each on one H100.", "PBEsol transmission in our DFT code (386 atoms): 181 s on one H100.", "LAK transmission in our DFT code (386 atoms): 279 s on one H100.", "PBEsol+SOC transmission in our DFT code (386 atoms): 1,192 s on one H100."]}